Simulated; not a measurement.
{"title": "HCl turning NH₂ into NH₃, on bare GaN(10-10) (after 2 HCl)", "sort": "an anion's removal by an acid", "process": "chemical etching, by neutral molecules or atoms in a vacuum, with no ions, light or solvent", "equation": "*Ga + *NH₂ + HCl(g) → *Ga–Cl + NH₃(g)", "notation": "A star marks an atom that is bound to the rest of the solid, a dot a dangling bond, and (g) one molecule or atom in the gas. A cation is written with every halogen that touches it, shared ones included, and without its other anions, so that isn't its valence.", "surface": "bare GaN(10-10). The surface had already been through *Ga + *N + HCl(g) → *Ga–Cl + *N–H. Then came *Ga + *NH + HCl(g) → *Ga–Cl + *NH–H. Each earlier step gave the lowest such product that a search found, whatever its barrier.", "molecules": ["HCl, hydrogen chloride"], "series": [{"series": "A molecule parts over two of the surface's atoms (the etchant: HCl; the proton's relay: none; the earlier steps: 2 × HCl on one anion; the atoms to which its halves are drawn: a cation and NH₂)", "what_changes": "the surface and its site", "here": "bare GaN(10-10); Ga and NH₂"}, {"series": "A molecule parts over two of the surface's atoms (the etchant: HX; the proton's relay: none; the surface: bare GaN(10-10); the earlier steps: 2 × HX on one N; the atoms to which its halves are drawn: Ga and NH₂)", "what_changes": "the halogen X", "here": "Cl"}], "method": {"slab": "The slab was cut from the bulk crystal, with 4 bilayers and a bare, relaxed back. The lowest 2 are held. For this record DFT relaxed all but the 48 held atoms of the slab's 100 (Ga₄₈N₄₈H₂Cl₂), in a periodic cell of 10.85 by 10.35 Å at 118° (0.99 nm²) that is 25 Å high. The cell's sides and the held atoms' places were set beforehand, with our DFT code, another plane-wave PAW code.", "dft": "Plane-wave PAW DFT in VASP 6.6.1, with a cutoff of 500 eV, the Γ point alone, Gaussian smearing of 0.01 eV and a dipole correction. Each gas is one molecule in a box, at the same cutoff. The PAW datasets are VASP's Cl_h, Ga_d, H_GW and N_GW_new, whose projectors are applied in real space on slabs. Structures were converged on r²SCAN+rVV10's own forces, to 0.03 eV/Å unless a doubt says otherwise, by our optimiser, in which a learned potential only chooses the next point. Each energy is then a single point from a fresh start, with its total moment held at a whole number. Where a closed shell on a slab had orbitals that polarise easily, or a narrow gap, a start with opposed moments was tried too, and a triplet if that won, if the gap was narrow or, in r²SCAN+rVV10, if one atom had filled and empty levels close together. A molecule with a small gap was tried at other total moments. Other methods began from r²SCAN+rVV10's moments, and on a slab kept an open shell's total. The lowest state is given, and that search can miss a lower one. The values in HSE06-D3(BJ), rev-vdW-DF2 and RPBE are such single points on r²SCAN+rVV10's structures, and not those methods' own minima or saddles. RPBE has no dispersion term, so can put a state that dispersion binds, as it does a large adsorbed molecule, far too high. Short launches in RPBE start each run, seed its spins, and print the charges of r²SCAN+rVV10's orbitals, which they then hold still. Their energies and forces, of which VASP can warn, aren't used. HSE06's exact exchange is on VASP's coarser grid (PRECFOCK = Fast), which by an estimate puts about 1% of such cases off by 0.02 to 0.05 eV, or over 10% of a small value.", "search": "Paths were searched with the potential PET-MAD (PET-MAD-S 1.6, learned from r²SCAN without spin), with D3(BJ) added. From 4 choices of reacting atoms it relaxed 240 poses with the bonds half made, tried to climb from 4 of them to saddles, and drove the bonds from 78 other starts, and found 0 paths. The choices were of these sorts: over two bonded atoms; over two atoms that aren't bonded. A path, or another reaction altogether, may exist. Beside those counts, a second search from 24 new starts, with another learned potential, offered DFT no further path. The lowest product was also sought by a second search, from new starts.", "zero_point_terms": "They are harmonic, from the vibrations of 13 atoms at and around the reacting bonds, with all the others held. DFT's are from central differences of 0.03 Å, which soften the turning of an X–H, so that a free H₂'s or HF's reads up to about 200i cm⁻¹. "}, "known_errors": ["This sort of step hasn't been checked against measurements. Where 17 saddles from the same search were set against experiments, mostly for small molecules on silicon and metals, r²SCAN+rVV10's energy from the gas was off by 0.38 eV on average (70% of their mean size), and too low in 16. These checks, and any counts of repeated searches, are from calculations in our DFT code, another code. The quickest 26 of 28 steps that were searched afresh in both codes had the same sort of outcome, though in one a search found only a part of the path. Their r²SCAN+rVV10 barriers and other energies differed by a mean 0.018 eV (under 2%), and by at most 0.05 eV but for two reaction energies (0.13 and 0.28 eV), whose searches probably found different products. The other 2 weren't compared.", "In a random 44 steps with a whole barrier, a harder search from another seed moved that by a mean 0.04 eV (3%), and lowered no highest saddle by over 0.05 eV, but in two it found only a barrier 0.3 or 0.5 eV (5 or 48%) higher. Of eight with a partial or stray path, it lowered one by 1.05 eV (75% of those barriers' mean). Of 11 with no barrier, it gave a saddle in one. ", "Energies are electronic ones, extrapolated to no smearing, with no zero-point, thermal or entropy terms and no spin–orbit coupling. They hold for this slab and coverage, and the slab's size wasn't varied for this case.", "A surface that earlier steps prepared may not be in its lowest form. "], "reacting_bonds": {"mechanism_searched": "The molecule's Cl goes to Ga. Its H goes to NH₂, which leaves as NH₃.", "where_the_product's_search_began": "over two bonded atoms", "bonds_to_form": ["Ga76–Cl101", "N91–H102"], "bonds_to_break": ["Cl101–H102"], "bonds_free_to_break_or_stay": ["N91–Ga74", "N91–Ga76"]}, "outcome": "No path for this step was found, so the barrier is unknown. The search ended thus: “The search with the potential found no path.” The product is the lowest that a separate search with the potential found, relaxed by DFT.", "values": [{"quantity": "barrier", "definition": "No path was found.", "eV": null}, {"quantity": "reaction energy", "definition": "The energy of the products apart less that of the reactants apart. It's negative where the step releases energy.", "eV": {"r²SCAN+rVV10": 0.15, "HSE06-D3(BJ)": 0.11, "rev-vdW-DF2": 0.13, "RPBE": 0.12}, "agreement": "The slab's 3 methods with dispersion agree on the sign, and span 0.04 eV, or 27% of r²SCAN+rVV10's value. RPBE, without dispersion, has the same sign as r²SCAN+rVV10.", "zero_point_term_to_add_eV": {"r²SCAN+rVV10": 0.03}}], "states": {"about": "All of these are r²SCAN+rVV10's, unless a key names another method. An atom's number is its place in the cell, and a bonded neighbour is any atom within about 1.3 times the sum of the covalent radii, which at a saddle can be a mere contact. Stiff vibrations are the harmonic ones above 1300 cm⁻¹, of the atoms around the reacting bonds alone. A slab's gap and edges are those of the whole thin slab at its k-points, surface states and underside included, so they aren't the material's own. Where a molecule has no bound empty level, its LUMO is a state of its box. The dipole is the whole cell's, and is positive where its positive end is on top. Bader's charges are from VASP's smooth valence density, in basins that critic2 found, and in tests lay up to 0.23 e from those of our DFT code (about 6% of Si's, and 10% of H's). ", "in_order": [{"state": "the surface before the step", "is": "a minimum", "lengths_Å": {"N91–Ga74": 1.94, "N91–Ga76": 1.94}, "stiff_vibrations_per_cm": [1581, 3267, 3451], "bonded_neighbours_Å": {"Ga74": "N96 1.87, N91 1.94, N80 1.95, N67 1.98", "Ga76": "N93 1.87, N91 1.94, N82 1.95, N69 1.98", "N91": "H98 1.02, H100 1.03, Ga74 1.94, Ga76 1.94"}, "bader_charges_e": {"Ga74": 1.64, "Ga76": 1.64, "N91": -1.43}, "gap_eV": {"r²SCAN+rVV10": 2.04, "HSE06-D3(BJ)": 2.95}, "band_edges_from_the_vacuum_eV": {"r²SCAN+rVV10": {"highest_filled": -6.67, "lowest_empty": -4.63}, "HSE06-D3(BJ)": {"highest_filled": -7.18, "lowest_empty": -4.23}}, "dipole_e_Å": -0.44}, {"state": "the arriving gas", "is": "a molecule of HCl", "lengths_Å": {"Cl101–H102": 1.28}, "stiff_vibrations_per_cm": [2979], "bonded_neighbours_Å": {"Cl101": "H102 1.28", "H102": "Cl101 1.28"}, "bader_charges_e": {"Cl101": -0.3, "H102": 0.3}, "homo_lumo_gap_eV": {"r²SCAN+rVV10": 7.79, "HSE06-D3(BJ)": 8.3}}, {"state": "the surface after the step", "is": "a minimum", "lengths_Å": {"Ga76–Cl101": 2.28}, "bonded_neighbours_Å": {"Ga74": "N96 1.86, N80 1.92, N67 1.96, Cl101 2.28", "Ga76": "N93 1.86, N82 1.92, N69 1.96, Cl101 2.28", "Cl101": "Ga74 2.28, Ga76 2.28"}, "bader_charges_e": {"Ga74": 1.6, "Ga76": 1.6, "Cl101": -0.59}, "gap_eV": {"r²SCAN+rVV10": 2.04, "HSE06-D3(BJ)": 2.95}, "band_edges_from_the_vacuum_eV": {"r²SCAN+rVV10": {"highest_filled": -7.06, "lowest_empty": -5.02}, "HSE06-D3(BJ)": {"highest_filled": -7.58, "lowest_empty": -4.63}}, "dipole_e_Å": -0.65, "other_bonds_since_the_reactants": "Ga74–Cl101 formed"}, {"state": "the leaving gas", "is": "a molecule of NH₃", "lengths_Å": {"N91–H102": 1.01}, "stiff_vibrations_per_cm": [1662, 1662, 3443, 3565, 3565], "bonded_neighbours_Å": {"N91": "H102 1.01, H98 1.01, H100 1.01", "H102": "N91 1.01"}, "bader_charges_e": {"N91": -1.2, "H102": 0.39}, "homo_lumo_gap_eV": {"r²SCAN+rVV10": 6.21, "HSE06-D3(BJ)": 6.76}}]}, "structures": {"about": "Positions in Å of the reacting groups and the atoms that hold them, with the vacuum along +z. The minima and saddles are r²SCAN+rVV10's. The slab is periodic in its plane, so two bonded atoms may be printed a cell apart.", "the surface before the step": "N67 -4.62 8.56 12.44; N69 -1.87 10.06 12.44; Ga74 -5.01 9.13 14.30; Ga76 -2.14 10.69 14.30; N80 -5.86 10.89 14.26; N82 -3.14 12.36 14.26; N91 -3.37 9.55 15.27; N93 -0.47 10.81 15.14; N96 -6.02 7.80 15.15; H98 -2.94 8.74 15.72; H100 -3.67 10.10 16.08", "the surface after the step": "N67 -4.63 8.56 12.44; N69 -1.87 10.06 12.44; Ga74 -5.10 9.11 14.26; Ga76 -2.07 10.76 14.25; N80 -5.85 10.88 14.26; N82 -3.15 12.35 14.26; N93 -0.44 10.82 15.14; N96 -6.04 7.78 15.14; Cl101 -3.24 9.29 15.57"}, "run_times": ["search for the lowest product with the learned potential PET-MAD and D3(BJ), 3 runs (98 to 102 atoms): 242 to 387 s each on 16 vCPUs (AMD EPYC).", "r²SCAN+rVV10 relaxation in VASP, with the learned potential PET-MAD choosing the steps, 3 runs (96 to 98 atoms): 570 to 798 s each on 16 vCPUs (AMD EPYC, Intel Xeon).", "r²SCAN+rVV10 single point in VASP, after a rough start in RPBE, 10 runs (96 to 100 atoms): 241 to 379 s each on 32 vCPUs (AMD EPYC, Intel Xeon).", "r²SCAN+rVV10 relaxation of a molecule in VASP, with the learned potential PET-MAD choosing the steps, 3 runs (2 to 4 atoms): 57 to 97 s each on 8 vCPUs (AMD EPYC, Intel Xeon).", "r²SCAN+rVV10 single point of a molecule in VASP, after a rough start in RPBE, 3 runs (2 to 4 atoms): 91 to 105 s each on 8 vCPUs (AMD EPYC, Intel Xeon).", "r²SCAN+rVV10 relaxation in VASP, with the learned potential PET-MAD choosing the steps, 7 runs (98 to 100 atoms): 279 to 899 s each on 32 vCPUs (AMD EPYC, Intel Xeon).", "relaxations with the learned potential PET-MAD and D3(BJ), 2 runs (98 to 100 atoms): 146 to 236 s each on 8 vCPUs (AMD EPYC).", "search for the step's paths with the learned potential PET-MAD and D3(BJ), 2 runs (102 atoms): 1,832 to 4,162 s each on 16 vCPUs (AMD EPYC).", "starts for a second search with the learned potential PET-MAD and D3(BJ), 2 runs (102 atoms): 181 to 212 s each on 8 vCPUs (AMD EPYC).", "searches for saddles and their ends with a learned potential, and not DFT, 2 runs (102 atoms): 28 to 46 s each on one shared H100.", "first guesses at the step's saddles with the learned potential PET-MAD and D3(BJ) (102 atoms): 233 s on 16 vCPUs (AMD EPYC).", "relaxations with a learned potential, and not DFT (98 atoms): 32 s on one shared H100.", "checks of the proposed structures with the learned potential PET-MAD and D3(BJ) (102 atoms): 37 s on 8 vCPUs (AMD EPYC).", "rev-vdW-DF2 single point of a molecule in VASP, after a rough start in RPBE, 2 runs (2 to 4 atoms): 33 to 48 s each on 8 vCPUs (AMD EPYC).", "RPBE single point of a molecule in VASP, after a rough start in RPBE, 2 runs (2 to 4 atoms): 18 to 26 s each on 8 vCPUs (AMD EPYC).", "HSE06-D3(BJ) single point of a molecule in VASP, after a rough start in RPBE, 2 runs (2 to 4 atoms): 27 to 37 s each on 8 vCPUs (AMD EPYC).", "rev-vdW-DF2 single point in VASP, after a rough start in RPBE, 2 runs (98 to 100 atoms): 282 to 285 s each on 16 vCPUs (AMD EPYC).", "RPBE single point in VASP, after a rough start in RPBE, 2 runs (98 to 100 atoms): 214 to 251 s each on 16 vCPUs (AMD EPYC).", "HSE06-D3(BJ) single point in VASP, after a rough start in RPBE, 2 runs (98 to 100 atoms): 598 to 663 s each on 32 vCPUs (AMD EPYC).", "r²SCAN+rVV10 force constants by finite differences in VASP, 2 runs (98 to 100 atoms): 4,937 to 18,794 s each on 32 vCPUs (AMD EPYC, Intel Xeon).", "r²SCAN+rVV10 force constants by finite differences in VASP, 2 runs (2 to 4 atoms): 359 to 451 s each on 8 vCPUs (AMD EPYC)."]}